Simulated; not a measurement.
{"formula": "SrCrRuP2", "space_group": "I-4m2", "property": "plasma frequency and Fermi velocity", "method": {"name": "r²SCAN", "program": "The DFT code and BoltzTraP2 26.3.1", "known_error": "In our tests on 28 metals, its plasma frequencies missed the measured ones by 13% in the median and were mostly too high, most of all in the magnets Fe and FeSn, at 1.7 and 2.6 times the measured."}, "notes": ["BoltzTraP2 interpolated the bands from 126 irreducible k-points. The sums over the Fermi surface are at 300 K, without spin–orbit coupling. The plasma frequency is Drude's, unscreened. All electrons are taken to have one mean free path λ, which isn't calculated. Correlations that make electrons heavier are left out.", "These are the figures of the magnetic order that is given, and can change much with that order.", "The remaining notes are on the crystal's structure and ground state.", "r²SCAN can give a metal moments that are too large, or that the real one lacks, and can choose the wrong order."], "structure": {"cell": {"a": 3.985, "c": 11.664}, "sites": [["Sr", "2a", 0, 0, 0], ["Cr", "2c", 0, 0.5, 0.25], ["Ru", "2d", 0, 0.5, 0.75], ["P", "4e", 0, 0, 0.3547]], "relaxed_in": "r²SCAN", "starting_structure": "a calculated one from the Alexandria database"}, "values": {"plasma_frequency_eV": 3.47, "rms_fermi_velocity_1e5_m_per_s": 5.18, "resistivity_times_mean_free_path_1e-16_ohm_m2": 21.6, "lowest_plasma_frequency_eV": 1.34, "highest_plasma_frequency_eV": 4.14, "resistivity_times_mean_free_path_along_best_axis_1e-16_ohm_m2": 15.2, "resistivity_times_mean_free_path_along_worst_axis_1e-16_ohm_m2": 139}, "ground_state": {"method": "r²SCAN", "program": "dft", "energy_above_hull_meV_per_atom": 0, "magnetic_order": "antiferromagnetic"}, "notes_on_the_results": {"notes": ["The plasma frequency is 4.14 eV in the ab plane and 1.34 along c, with a root mean square of 3.47. On their own k-mesh, these sums have 0.32 states per eV and atom at the Fermi level.", "The resistivity times λ is 15.2 × 10⁻¹⁶ Ω m² in the ab plane and 139 along c, with a harmonic mean of 21.6."]}, "run_times": {"this_property": ["r²SCAN single point with band energies, 3 runs (10 atoms, 486 k-points, spin-polarised): from 16 s (bands at 50 k-points) to 56 s (bands at 320 k-points) on 16 vCPUs (AMD EPYC), summing to 91 s.", "BoltzTraP2, band interpolation and Boltzmann transport, 2 runs (10 atoms, 16 bands): 5 s (50 irreducible k-points) and 7 s (126 irreducible k-points) on 4 vCPUs (Intel Xeon).", "Together these used 25 vCPU-minutes."]}}